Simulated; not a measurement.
{"series": "Ions by the loss of Me from SnMe₃₋ₙ(OMe)ₙ, in the gas", "what_changes": "the number of Me ligands that OMe replaces, n", "about": "These values are gathered from the members' own records, and the series may have further members that aren't given here. A pair of members is compared in the methods that have both. The methods disagree on it if two put it in opposite orders, each by more than any stated margin, and it's otherwise too close to tell if one is within that margin. Signs are counted likewise. A percentage is null where the mean size is within the margin. Agreement between methods doesn't show that they're right.", "quantities": [{"quantity": "the threshold at 0 K of dissociative attachment, with the electron on what is lost, in eV", "methods_and_checks": ["A threshold is the least energy that an electron has to bring for the parts at rest, with no barrier or resonance calculated, and a negative one means that the step gives out energy. Single points in PySCF, in a triple-zeta basis with diffuse functions (quadruple zeta for CCSD(T)), on ωB97X-D3(BJ) structures, with a shared spin–orbit shift and, unless the value is vertical, zero-point energy. A member may never have been made. Each ion has the lowest form that any start reached. Other isomers weren't searched for, and may lie lower. Thresholds of attachment aren't checked against measurements."], "members": [{"member": "e⁻ + SnMe3 → SnMe2 + CH3⁻", "ωB97M-V": 1.61, "PBE0-D3(BJ)": 1.76, "r²SCAN-D4": 1.74, "B2GP-PLYP-D3(BJ)": 1.62, "CCSD(T)": 1.58}, {"member": "e⁻ + SnMe2(OMe) → SnMe(OMe) + CH3⁻", "ωB97M-V": 1.2, "PBE0-D3(BJ)": 1.35, "r²SCAN-D4": 1.32, "B2GP-PLYP-D3(BJ)": 1.18, "CCSD(T)": 1.15}, {"member": "e⁻ + SnMe(OMe)2 → Sn(OMe)2 + CH3⁻", "ωB97M-V": 0.73, "PBE0-D3(BJ)": 0.89, "r²SCAN-D4": 0.87, "B2GP-PLYP-D3(BJ)": 0.7, "CCSD(T)": 0.68}], "agreement": {"margin": 0.05, "all methods": {"on_each_member's_sign": {"agree": 3, "disagree": 0}, "on_each_pair's_order": {"agree": 3, "disagree": 0}}, "PBE0-D3(BJ) against ωB97M-V": {"on_each_member's_sign": {"agree": 3, "disagree": 0}, "on_each_pair's_order": {"agree": 3, "disagree": 0}, "mean_difference": 0.153, "mean_absolute_difference_as_percent_of_the_mean_size": 13.0, "mean_absolute_difference_in_changes_between_members_as_percent_of_their_mean_size": 1.1}, "r²SCAN-D4 against ωB97M-V": {"on_each_member's_sign": {"agree": 3, "disagree": 0}, "on_each_pair's_order": {"agree": 3, "disagree": 0}, "mean_difference": 0.13, "mean_absolute_difference_as_percent_of_the_mean_size": 11.0, "mean_absolute_difference_in_changes_between_members_as_percent_of_their_mean_size": 2.3}, "B2GP-PLYP-D3(BJ) against ωB97M-V": {"on_each_member's_sign": {"agree": 3, "disagree": 0}, "on_each_pair's_order": {"agree": 3, "disagree": 0}, "mean_difference": -0.0133, "mean_absolute_difference_as_percent_of_the_mean_size": 1.7, "mean_absolute_difference_in_changes_between_members_as_percent_of_their_mean_size": 4.5}, "CCSD(T) against ωB97M-V": {"on_each_member's_sign": {"agree": 3, "disagree": 0}, "on_each_pair's_order": {"agree": 3, "disagree": 0}, "mean_difference": -0.0433, "mean_absolute_difference_as_percent_of_the_mean_size": 3.7, "mean_absolute_difference_in_changes_between_members_as_percent_of_their_mean_size": 2.3}}}, {"quantity": "the threshold at 0 K of dissociative ionisation, in eV", "methods_and_checks": ["A threshold is the least energy that an electron has to bring for the parts at rest, with no barrier or resonance calculated, and a negative one means that the step gives out energy. Single points in PySCF, in a triple-zeta basis with diffuse functions (quadruple zeta for CCSD(T)), on ωB97X-D3(BJ) structures, with a shared spin–orbit shift and, unless the value is vertical, zero-point energy. A member may never have been made. Each ion has the lowest form that any start reached. Other isomers weren't searched for, and may lie lower. The check that follows covers only the members that are marked as within it. On 16 measured thresholds of dissociative ionisation (of halomethanes, three hydrides and three carbonyls), ωB97M-V is off by a mean of 0.25 eV (2.1%), which passes the limit of 3% that was set beforehand, as do its trends."], "members": [{"member": "e⁻ + SnMe3 → SnMe2⁺ + CH3 + 2 e⁻", "ωB97M-V": 9.32, "PBE0-D3(BJ)": 9.26, "r²SCAN-D4": 9.16, "B2GP-PLYP-D3(BJ)": 9.24, "CCSD(T)": 9.4}, {"member": "e⁻ + SnMe2(OMe) → SnMe(OMe)⁺ + CH3 + 2 e⁻", "ωB97M-V": 9.34, "PBE0-D3(BJ)": 9.23, "r²SCAN-D4": 9.07, "B2GP-PLYP-D3(BJ)": 9.17, "CCSD(T)": 9.35}, {"member": "e⁻ + SnMe(OMe)2 → Sn(OMe)2⁺ (rearranged) + CH3 + 2 e⁻", "note": "Sn(OMe)2⁺ has 1 stretched or broken C–H bond (2.16 Å) and 1 new O–H contact at a bonding distance (0.98 Å). So this value isn't comparable with an intact ion's.", "ωB97M-V": 9.13, "PBE0-D3(BJ)": 9.07, "r²SCAN-D4": 9.01, "B2GP-PLYP-D3(BJ)": 9.0, "CCSD(T)": 9.18}], "agreement": {"margin": 0.05, "all methods": {"on_each_member's_sign": {"agree": 3, "disagree": 0}, "on_each_pair's_order": {"agree": 2, "disagree": 0, "too_close_to_tell": 1}}, "PBE0-D3(BJ) against ωB97M-V": {"on_each_member's_sign": {"agree": 3, "disagree": 0}, "on_each_pair's_order": {"agree": 2, "disagree": 0, "too_close_to_tell": 1}, "mean_difference": -0.0767, "mean_absolute_difference_as_percent_of_the_mean_size": 0.8, "mean_absolute_difference_in_changes_between_members_as_percent_of_their_mean_size": 23.8}, "r²SCAN-D4 against ωB97M-V": {"on_each_member's_sign": {"agree": 3, "disagree": 0}, "on_each_pair's_order": {"agree": 2, "disagree": 0, "too_close_to_tell": 1}, "mean_difference": -0.183, "mean_absolute_difference_as_percent_of_the_mean_size": 2.0, "mean_absolute_difference_in_changes_between_members_as_percent_of_their_mean_size": 71.4}, "B2GP-PLYP-D3(BJ) against ωB97M-V": {"on_each_member's_sign": {"agree": 3, "disagree": 0}, "on_each_pair's_order": {"agree": 2, "disagree": 0, "too_close_to_tell": 1}, "mean_difference": -0.127, "mean_absolute_difference_as_percent_of_the_mean_size": 1.4, "mean_absolute_difference_in_changes_between_members_as_percent_of_their_mean_size": 42.9}, "CCSD(T) against ωB97M-V": {"on_each_member's_sign": {"agree": 3, "disagree": 0}, "on_each_pair's_order": {"agree": 2, "disagree": 0, "too_close_to_tell": 1}, "mean_difference": 0.0467, "mean_absolute_difference_as_percent_of_the_mean_size": 0.5, "mean_absolute_difference_in_changes_between_members_as_percent_of_their_mean_size": 33.3}}}, {"quantity": "the threshold at 0 K of dissociative attachment, with the electron on what remains, in eV", "methods_and_checks": ["A threshold is the least energy that an electron has to bring for the parts at rest, with no barrier or resonance calculated, and a negative one means that the step gives out energy. Single points in PySCF, in a triple-zeta basis with diffuse functions (quadruple zeta for CCSD(T)), on ωB97X-D3(BJ) structures, with a shared spin–orbit shift and, unless the value is vertical, zero-point energy. A member may never have been made. Each ion has the lowest form that any start reached. Other isomers weren't searched for, and may lie lower. Thresholds of attachment aren't checked against measurements."], "members": [{"member": "e⁻ + SnMe3 → SnMe2⁻ + CH3", "ωB97M-V": 0.95, "PBE0-D3(BJ)": 0.91, "r²SCAN-D4": 0.72, "B2GP-PLYP-D3(BJ)": 0.87, "CCSD(T)": 0.87}, {"member": "e⁻ + SnMe2(OMe) → SnMe(OMe)⁻ + CH3", "ωB97M-V": 0.59, "PBE0-D3(BJ)": 0.56, "r²SCAN-D4": 0.41, "B2GP-PLYP-D3(BJ)": 0.52, "CCSD(T)": 0.53}, {"member": "e⁻ + SnMe(OMe)2 → Sn(OMe)2⁻ + CH3", "ωB97M-V": 0.1, "PBE0-D3(BJ)": 0.09, "r²SCAN-D4": -0.02, "B2GP-PLYP-D3(BJ)": 0.04, "CCSD(T)": 0.06}], "agreement": {"margin": 0.05, "all methods": {"on_each_member's_sign": {"agree": 2, "disagree": 0, "too_close_to_tell": 1}, "on_each_pair's_order": {"agree": 3, "disagree": 0}}, "PBE0-D3(BJ) against ωB97M-V": {"on_each_member's_sign": {"agree": 3, "disagree": 0}, "on_each_pair's_order": {"agree": 3, "disagree": 0}, "mean_difference": -0.0267, "mean_absolute_difference_as_percent_of_the_mean_size": 4.9, "mean_absolute_difference_in_changes_between_members_as_percent_of_their_mean_size": 3.5}, "r²SCAN-D4 against ωB97M-V": {"on_each_member's_sign": {"agree": 2, "disagree": 0, "too_close_to_tell": 1}, "on_each_pair's_order": {"agree": 3, "disagree": 0}, "mean_difference": -0.177, "mean_absolute_difference_as_percent_of_the_mean_size": 32.3, "mean_absolute_difference_in_changes_between_members_as_percent_of_their_mean_size": 12.9}, "B2GP-PLYP-D3(BJ) against ωB97M-V": {"on_each_member's_sign": {"agree": 2, "disagree": 0, "too_close_to_tell": 1}, "on_each_pair's_order": {"agree": 3, "disagree": 0}, "mean_difference": -0.07, "mean_absolute_difference_as_percent_of_the_mean_size": 12.8, "mean_absolute_difference_in_changes_between_members_as_percent_of_their_mean_size": 2.4}, "CCSD(T) against ωB97M-V": {"on_each_member's_sign": {"agree": 3, "disagree": 0}, "on_each_pair's_order": {"agree": 3, "disagree": 0}, "mean_difference": -0.06, "mean_absolute_difference_as_percent_of_the_mean_size": 11.0, "mean_absolute_difference_in_changes_between_members_as_percent_of_their_mean_size": 4.7}}}]}